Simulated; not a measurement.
{"material": "amorphous SiO₂/largely crystalline HfO₂ with an oxide layer of 75% Dy and 25% Tl", "family": "dipole layers between amorphous silica and largely crystalline hafnia", "design": {"dopant": "Tl", "codopant": "Dy", "share": 75}, "added_cations_1e14_per_cm2": {"Dy": 5.44, "Tl": 1.81}, "method": "Learned potentials made this structure. NEP89 quenched the two films, and PET-MAD relaxed them, and then, with every mass set to 25 u, melted the middle of the stack at 5000 K, held it at 3200 K for 4.5 ps, cooled it to 1400 K in 9 ps and then to 100 K, and relaxed it. r²SCAN in our DFT code at 500 eV (PAW, Γ point, dipole correction) then relaxed it for up to 12 steps, towards 0.12 eV/Å. Atoms tagged 0 stayed where the potentials put them, and those tagged 2 moved as one body. The undoped stacks' and crystalline oxides' values were calculated beforehand in our DFT code, with the same PAW files. A threshold shift is the vacuum step of a blank, which is the same stack with a layer of HfO₂, less this stack's. The learned potential is poor for open 4f shells, so it melted Y in place of Dy, and only the DFT relaxation tells the two apart. There Dy is trivalent, with its 4f electrons held in the core, so their levels are left out of the gap.", "check_against_measurements": "This method missed its check: for six elements, differences between mean shifts were 0.32 V off, where 0.25 was allowed and predicting no change gives 0.44. That supports a large change's direction, and not its size. The other quantities are unchecked. Measured with Dy alone, in other stacks: about −0.25 V from a 1 nm cap, of which an unknown share reached the interface (Van Elshocht et al., Journal of Vacuum Science and Technology B 27, 209, 2009). No measured shift was compared for Tl.", "limits": "There is no silicon channel, gate metal or fixed charge, and the layer was put at the interface by hand. The potentials have no explicit long-range electrostatics. PET-MAD's energies favour large dipoles more than r²SCAN's do, so it probably exaggerates differences between layers. The slab's free faces can set its gap. The melt's height is fixed by an assumed volume for each oxide, which the added thickness mostly repeats.", "note": "This is one small glass. Its step scatters from glass to glass by 0.6 to 1.2 V, depending on the layer, so only the mean of many is a prediction. A state's shares are as our DFT code divides it among the atoms, and another division would give other shares.", "caution": "Some of these results are doubtful; see the notes after them.", "zero_of_the_shifts": "The blank only adds HfO₂ to HfO₂, which should shift nothing, yet its vacuum step lies 0.26 ± 0.05 V from that of the stack with no layer, for an unknown cause. So the zero of these shifts is unsure by about that much, and those from the blank were mostly more negative than the measured ones.", "threshold_shift_of_all_cells_V": {"mean": -0.504, "standard_error": 0.078, "cells": 124, "mean_from_the_stack_with_no_layer": -0.222}, "r2SCAN": {"vacuum_step_hafnia_less_silica_eV": -0.25, "slab_gap_eV": 3.481, "highest_filled_state_shares": {"Si": 0.0, "O": 0.95, "Hf": 0.05, "Dy": 0.0, "Tl": 0.0}, "lowest_empty_state_shares": {"Si": 0.0, "O": 0.45, "Hf": 0.55, "Dy": 0.0, "Tl": 0.0}, "threshold_shift_V": -0.911, "largest_force_left_eV_per_angstrom": 0.462, "dopants": {"Dy": {"effective_coordination_number": 5.59, "oxygen_bond_angstrom": 2.287, "share_of_its_oxygens_on_Si": 0.32, "share_of_its_oxygens_on_Hf": 0.72}, "Tl": {"effective_coordination_number": 6.53, "oxygen_bond_angstrom": 2.967, "share_of_its_oxygens_on_Si": 0.57, "share_of_its_oxygens_on_Hf": 0.43}}, "Si_O_Si_bridges": 43, "oxygens_on_one_Si": 10, "O_O_bonds": 0}, "structure_from_the_learned_potentials": {"cell_angstrom": [10.5, 10.5, 30.0], "elements": "Si Si O O Si O Si O Si Si O O O O O O Si O O Si O O Si O O O O O Si O O O O Si O O Si Si O O Si O Si Si O O Si Si O O O O O O Si O O O O O O O Si O O Si O Si Si O O Si O O O O O O Hf O Hf O O O Hf O O O O O O O Hf O O Hf O O O Hf O Hf Hf Hf Hf O Hf O Hf Hf O Hf O O O O O Hf O O Hf Hf O O Hf Hf O O O O O O O O O Hf Hf O O O Hf O Hf Hf Dy Dy O Dy O O Dy O Dy O Tl O O O O Dy O Tl", "tags": "010100001110000111011110010011111110011000011100010101100011100111101110222111122111211111221222111121221221211221212112212121111211122211211112111111111111111111", "positions_angstrom": [[4.026, 0.804, 6.396], [8.661, 4.662, 10.344], [7.85, 9.579, 5.55], [8.035, 6.141, 10.142], [6.425, 9.243, 6.308], [7.815, 1.216, 8.764], [9.622, 6.257, 6.225], [5.628, 2.714, 9.043], [5.05, 7.85, 11.357], [2.799, 2.496, 11.045], [1.829, 5.521, 12.171], [0.784, 2.546, 5.705], [5.471, 4.987, 5.756], [0.204, 5.222, 5.525], [9.85, 6.064, 7.844], [5.947, 7.692, 9.977], [7.079, 2.367, 9.554], [1.842, 9.881, 9.774], [6.724, 6.075, 7.817], [6.583, 6.332, 9.41], [10.236, 4.634, 10.037], [3.595, 3.799, 10.483], [1.391, 4.321, 13.181], [9.876, 7.841, 5.878], [8.093, 5.905, 5.716], [4.812, 9.454, 11.505], [2.8, 4.302, 5.644], [1.184, 4.244, 7.718], [3.222, 2.965, 19.046], [6.807, 2.091, 11.136], [1.671, 6.105, 9.468], [2.096, 1.903, 9.699], [9.149, 1.52, 11.869], [4.706, 4.011, 9.324], [5.634, 5.146, 9.988], [3.598, 0.368, 7.929], [8.024, 10.09, 8.673], [2.1, 6.582, 10.97], [5.71, 7.213, 12.668], [4.524, 2.376, 6.24], [1.084, 0.961, 6.008], [5.212, 10.276, 5.924], [9.383, 9.387, 6.12], [8.886, 10.358, 11.637], [10.336, 4.15, 13.619], [3.748, 1.537, 18.414], [1.238, 4.073, 6.106], [2.177, 0.593, 8.718], [4.113, 4.438, 7.897], [8.298, 4.118, 11.826], [6.049, 7.687, 5.909], [3.643, 7.052, 11.019], [2.629, 0.649, 5.528], [8.37, 9.748, 10.206], [7.913, 2.577, 12.216], [6.734, 9.429, 7.91], [9.28, 9.691, 7.725], [1.032, 0.646, 7.596], [8.005, 3.654, 9.278], [1.849, 2.961, 12.301], [1.175, 7.847, 11.32], [10.432, 10.447, 5.427], [4.257, 4.004, 6.34], [7.601, 2.372, 13.751], [6.511, 6.252, 16.366], [1.373, 9.44, 11.279], [10.438, 9.952, 11.784], [0.467, 5.274, 8.738], [3.971, 0.016, 12.39], [7.855, 9.84, 12.733], [3.88, 1.441, 11.598], [6.55, 6.152, 6.223], [5.617, 9.786, 23.761], [8.083, 8.366, 22.419], [3.068, 9.909, 23.875], [9.173, 1.016, 17.911], [1.3, 0.787, 18.001], [0.313, 1.268, 21.802], [0.11, 4.737, 15.842], [0.09, 9.937, 23.918], [9.919, 1.363, 23.565], [9.434, 6.289, 15.874], [0.308, 8.213, 21.823], [9.506, 3.181, 16.167], [9.686, 4.7, 23.432], [2.433, 9.949, 12.401], [7.076, 2.84, 20.04], [6.219, 3.976, 17.93], [4.539, 6.03, 19.425], [0.287, 4.765, 21.702], [3.179, 6.567, 23.802], [8.107, 4.514, 22.248], [5.535, 1.304, 19.758], [0.682, 3.026, 23.711], [8.552, 6.392, 23.892], [6.839, 9.971, 22.192], [6.626, 1.261, 18.038], [3.338, 4.094, 17.887], [5.579, 4.853, 21.871], [4.979, 4.684, 16.552], [5.647, 1.31, 21.956], [5.361, 7.891, 19.734], [4.322, 8.249, 23.313], [2.012, 3.022, 22.186], [7.72, 9.989, 18.17], [2.835, 8.276, 21.899], [1.724, 9.972, 22.268], [6.671, 9.708, 16.286], [4.374, 1.063, 23.565], [0.129, 1.14, 19.562], [1.397, 6.497, 20.076], [9.744, 8.041, 23.47], [0.492, 6.452, 23.774], [6.902, 6.415, 20.343], [2.912, 4.814, 21.958], [9.119, 8.656, 17.409], [5.9, 1.753, 24.573], [5.982, 4.624, 19.89], [9.406, 6.82, 19.349], [8.77, 2.972, 24.274], [7.048, 6.341, 22.375], [10.316, 4.994, 19.521], [8.158, 0.882, 22.844], [1.852, 2.889, 19.953], [4.442, 4.95, 23.467], [8.224, 6.725, 17.415], [9.506, 9.939, 19.774], [5.567, 8.262, 21.706], [6.692, 8.112, 18.287], [3.598, 3.027, 23.636], [4.45, 3.15, 20.124], [4.485, 10.004, 19.817], [3.931, 8.158, 18.306], [5.67, 6.779, 23.749], [2.852, 1.158, 22.044], [1.805, 6.476, 22.204], [8.095, 2.836, 18.186], [8.578, 4.86, 18.273], [6.13, 4.305, 24.253], [3.581, 9.978, 16.541], [2.934, 9.996, 18.472], [6.935, 10.207, 20.154], [0.172, 8.334, 19.596], [6.959, 2.82, 23.334], [3.394, 1.375, 15.545], [10.034, 1.952, 14.286], [9.732, 2.984, 19.499], [7.009, 0.317, 14.493], [0.792, 5.079, 17.752], [4.597, 0.29, 13.857], [5.085, 8.181, 16.426], [1.582, 10.005, 20.219], [0.119, 10.164, 16.523], [3.814, 6.316, 16.288], [8.162, 7.175, 13.227], [1.359, 8.518, 17.989], [9.085, 0.272, 15.125], [4.721, 3.161, 15.394], [1.964, 4.479, 14.694], [2.658, 6.339, 18.174], [1.301, 1.083, 15.133], [4.859, 4.901, 13.043]]}, "structure_after_r2SCAN": {"cell_angstrom": [10.5, 10.5, 30.0], "elements": "Si Si O O Si O Si O Si Si O O O O O O Si O O Si O O Si O O O O O Si O O O O Si O O Si Si O O Si O Si Si O O Si Si O O O O O O Si O O O O O O O Si O O Si O Si Si O O Si O O O O O O Hf O Hf O O O Hf O O O O O O O Hf O O Hf O O O Hf O Hf Hf Hf Hf O Hf O Hf Hf O Hf O O O O O Hf O O Hf Hf O O Hf Hf O O O O O O O O O Hf Hf O O O Hf O Hf Hf Dy Dy O Dy O O Dy O Dy O Tl O O O O Dy O Tl", "tags": "010100001110000111011110010011111110011000011100010101100011100111101110222111122111211111221222111121221221211221212112212121111211122211211112111111111111111111", "positions_angstrom": [[4.026, 0.804, 6.396], [8.718, 4.636, 10.338], [7.85, 9.579, 5.55], [8.126, 6.114, 10.097], [6.425, 9.243, 6.308], [7.815, 1.216, 8.764], [9.622, 6.257, 6.225], [5.628, 2.714, 9.043], [5.072, 7.831, 11.414], [2.892, 2.453, 10.892], [1.801, 5.414, 12.002], [0.784, 2.546, 5.705], [5.471, 4.987, 5.756], [0.204, 5.222, 5.525], [9.85, 6.064, 7.844], [6.065, 7.614, 10.118], [7.082, 2.37, 9.578], [1.839, 9.884, 9.759], [6.724, 6.075, 7.817], [6.657, 6.302, 9.424], [10.291, 4.585, 10.023], [3.61, 3.818, 10.424], [1.495, 4.154, 12.968], [9.876, 7.841, 5.878], [8.093, 5.905, 5.716], [4.851, 9.43, 11.275], [2.8, 4.302, 5.644], [1.184, 4.244, 7.718], [4.038, 2.371, 18.434], [6.857, 2.16, 11.18], [1.666, 6.167, 9.406], [2.099, 1.945, 9.587], [9.262, 1.524, 11.537], [4.748, 4.03, 9.306], [5.701, 5.122, 9.984], [3.598, 0.368, 7.929], [8.024, 10.09, 8.673], [2.142, 6.564, 10.916], [5.55, 7.399, 12.91], [4.524, 2.376, 6.24], [1.084, 0.961, 6.008], [5.212, 10.276, 5.924], [9.383, 9.387, 6.12], [8.925, 10.373, 11.548], [10.503, 3.822, 13.465], [4.568, 0.945, 17.801], [1.238, 4.073, 6.106], [2.177, 0.593, 8.718], [4.113, 4.438, 7.897], [8.403, 4.122, 11.829], [6.049, 7.687, 5.909], [3.697, 6.983, 11.016], [2.629, 0.649, 5.528], [8.409, 9.676, 10.173], [8.104, 2.554, 12.163], [6.734, 9.429, 7.91], [9.28, 9.691, 7.725], [1.032, 0.646, 7.596], [8.029, 3.642, 9.276], [1.931, 2.793, 12.141], [1.258, 7.843, 11.346], [10.432, 10.447, 5.427], [4.257, 4.004, 6.34], [8.08, 2.254, 13.703], [7.181, 5.85, 15.924], [1.437, 9.437, 11.275], [10.499, 9.973, 11.806], [0.467, 5.274, 8.738], [4.115, 0.012, 12.208], [7.903, 10.059, 12.715], [3.991, 1.384, 11.336], [6.55, 6.152, 6.223], [6.512, 9.218, 23.088], [8.978, 7.799, 21.746], [3.963, 9.342, 23.202], [10.017, 0.434, 17.5], [2.162, 0.275, 17.35], [1.24, 0.732, 21.16], [0.409, 4.3, 15.57], [0.986, 9.37, 23.245], [10.814, 0.795, 22.892], [10.002, 6.014, 15.429], [1.215, 7.626, 21.173], [9.976, 2.565, 15.788], [10.581, 4.133, 22.759], [2.56, 9.947, 12.315], [7.852, 2.255, 19.417], [7.166, 3.461, 17.316], [5.333, 5.368, 18.587], [1.207, 4.194, 21.061], [4.074, 5.999, 23.129], [9.002, 3.947, 21.575], [6.388, 0.732, 19.104], [1.578, 2.458, 23.038], [9.447, 5.825, 23.22], [7.734, 9.403, 21.519], [7.414, 0.772, 17.201], [4.098, 3.437, 17.221], [6.466, 4.295, 21.217], [5.815, 4.16, 16.067], [6.542, 0.743, 21.283], [6.104, 7.267, 19.024], [5.217, 7.681, 22.64], [2.907, 2.454, 21.513], [8.455, 9.476, 17.435], [3.73, 7.708, 21.226], [2.619, 9.405, 21.595], [7.295, 8.965, 15.685], [5.269, 0.495, 22.893], [0.995, 0.607, 18.994], [2.274, 5.938, 19.413], [10.639, 7.474, 22.797], [1.387, 5.885, 23.101], [7.698, 5.778, 19.612], [3.808, 4.246, 21.285], [9.98, 8.138, 17.042], [6.795, 1.185, 23.9], [6.761, 4.013, 19.255], [10.197, 6.25, 18.934], [9.665, 2.405, 23.601], [7.943, 5.773, 21.702], [11.168, 4.467, 18.989], [9.053, 0.315, 22.171], [2.678, 2.301, 19.322], [5.337, 4.382, 22.794], [8.898, 6.255, 17.069], [10.46, 9.432, 19.399], [6.447, 7.691, 20.995], [7.617, 7.671, 17.919], [4.493, 2.459, 22.963], [5.244, 2.566, 19.51], [5.383, 9.365, 19.093], [4.776, 7.57, 17.488], [6.566, 6.211, 23.076], [3.747, 0.59, 21.371], [2.7, 5.909, 21.531], [8.99, 2.288, 17.579], [9.555, 4.344, 17.541], [7.025, 3.738, 23.58], [4.237, 9.522, 15.848], [3.757, 9.356, 17.824], [7.849, 9.831, 19.466], [0.946, 7.812, 18.961], [7.854, 2.252, 22.661], [3.764, 1.113, 15.421], [10.395, 1.498, 13.874], [10.566, 2.467, 18.95], [7.158, 0.444, 14.646], [1.616, 4.516, 17.2], [4.858, 0.287, 13.586], [5.571, 7.66, 15.358], [2.501, 9.434, 19.552], [0.813, 9.716, 15.963], [4.543, 5.655, 15.512], [8.556, 7.479, 13.438], [2.179, 7.942, 17.346], [9.486, -0.107, 14.958], [5.524, 2.548, 15.033], [2.21, 4.322, 14.407], [3.403, 5.794, 17.439], [1.744, 0.817, 14.706], [4.809, 4.794, 13.026]]}, "notes_on_the_results": {"known_limit": "Where our DFT code holds a lanthanide's 4f shell in the core, it uses pslibrary's PAW files with an added f projector. That projector was set by agreement with VASP, so a repeat in VASP isn't wholly independent. "}, "run_times": ["melt and quench of 2 cells with the learned potential PET-MAD, 64 runs (162 atoms): 2,609 to 7,715 s each on 4 vCPUs (AMD EPYC, Intel Xeon).", "r²SCAN relaxation in our DFT code, 124 runs (162 atoms): 99 to 851 s each on 16 vCPUs (AMD EPYC, Intel Xeon).", "HSE06 single point in our DFT code, 4 runs (162 atoms): 441 to 795 s each on 16 vCPUs (AMD EPYC, Intel Xeon)."]}